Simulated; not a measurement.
{"formula": "Na2SrGdF8", "space_group": "I-4m2", "property": "band gap", "method": {"name": "HSE06, without phonons or spin–orbit coupling", "program": "dft", "known_error": "In our tests HSE06 and r²SCAN disagreed on which magnets are half-metals, as on Co₂MnSi and Co₂FeSi, and we have no test of one spin's gap against measurement."}, "notes": ["HSE06 exaggerates a metal's splitting of the spins, and can make a half-metal of one that really has no such gap, or no moments.", "The calculation keeps the crystal's symmetry, so it could miss a gap that needs orbitals or charges to order, or atoms to pair.", "The remaining notes are on the crystal's structure and ground state.", "Without a U, r²SCAN can turn an insulating oxide or halide with moments into a metal.", "r²SCAN can choose the wrong magnetic order in a metal."], "caution": "The crystal's structure or ground state is in some doubt; see the notes after the results.", "values": {"band_gap_eV": 0.0, "gap_of_one_spin_eV": 9.48}, "structure": {"cell": {"a": 5.504, "c": 11.239}, "sites": [["Na", "2a", 0, 0, 0], ["Na", "2c", 0, 0.5, 0.25], ["Sr", "2b", 0, 0, 0.5], ["Gd", "2d", 0, 0.5, 0.75], ["F", "16j", 0.2365, 0.2584, 0.8684]], "relaxed_in": "r²SCAN", "starting_structure": "a calculated one from the Alexandria database"}, "ground_state": {"method": "r²SCAN", "program": "dft", "energy_above_hull_meV_per_atom": 67, "band_gap_eV": 0.0, "magnetic_order": "ferromagnetic", "kind_of_order_is_decided_in_this_method": false}, "notes_on_the_results": {"notes": ["It is a half-metal in HSE06: the minority spin has a gap of 9.48 eV, with the Fermi level about 0.6 eV above the gap's lower edge.", "In r²SCAN it is a half-metal too.", "The remaining notes are on the crystal's structure and ground state.", "The magnetic order is undecided, since the lowest states are too close to rank with confidence.", "The ground state's Fermi level lies about 0.3 eV below a gap of about 5.3 eV, with 1 hole between them for every 12 atoms."]}, "run_times": {"this_property": ["HSE06 single point with band energies, 2 runs (12 atoms, 5×5×5 k-mesh, bands at 6 k-points, spin-polarised): 70 to 72 s each on 16 vCPUs (Intel Xeon).", "PBEsol+U single point, 2 runs (12 atoms, 16 k-points, spin-polarised): 9 s each on 4 vCPUs (Intel Xeon).", "PBEsol+U search for the lowest filling of the orbitals (12 atoms, 16 k-points, spin-polarised, light settings): 8 s on 4 vCPUs (Intel Xeon).", "Together these used 40 vCPU-minutes."]}}